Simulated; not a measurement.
{"formula": "Nb3SiC", "space_group": "Cmcm", "property": "orbital make-up of the electronic states", "method": {"name": "r²SCAN, with Löwdin's projections of the states", "program": "our DFT code", "known_error": "In our tests on 61 crystals, our DFT code and VASP agreed within 0.05 eV on a centre and 1 point on a share nine times in ten, but another choice of orbitals often changes a share by 10 to 60% of itself, and typically moves a centre by 0.1 eV, or by 0.3 for an early metal's d and 0.7 for a metal's p."}, "notes": ["Our DFT code projects the states on free atoms' orbitals, made orthogonal by Löwdin's method, and our own script averages over energy, so counts and shares are approximate.", "A shell's centre is the mean energy of the middle 80% of its filled states, over all its element's atoms, and its marks are the means around their 10% and 90% points. Its count includes its share of the bonds, so a formally empty shell has one too.", "Energies are from the Fermi level, and states are counted down to −17 eV. A shell may have gaps between its marks, so its centre is a mean and needn't be a level. Weight in a distant band can pull a mark far out, and the centre too.", "Densities of states are of both spins, and are converged to about 5%, except beside narrow peaks and in dips. Those at the Fermi level are averaged over about 0.1 eV, so beside a steep edge they take in its tail.", "The rest of the states lies in shells that aren't named, such as most elements' outer s, or in no orbital, as between the atoms. Most metals' empty p shells aren't projected on, so their neighbours' counts and shares take in part of that weight."], "structure": {"cell": {"a": 3.336, "b": 10.416, "c": 8.289}, "sites": [["Nb", "4c", 0, 0.0565, 0.25], ["Nb", "8f", 0, 0.364, 0.0545], ["Si", "4c", 0, 0.7454, 0.25], ["C", "4a", 0, 0, 0]], "relaxed_in": "r²SCAN", "starting_structure": "a calculated one, made by putting other elements into a structure from the Materials Project or the Crystallography Open Database and relaxing it with the learned potential PET-OMat"}, "values": {"filled_shells": {"Nb 4d": {"electrons_per_atom": 4.2, "centre_eV": -3.01, "lower_mark_eV": -7.0, "upper_mark_eV": -0.8}, "Si 3p": {"electrons_per_atom": 2.8, "centre_eV": -3.7, "lower_mark_eV": -5.7, "upper_mark_eV": -1.9}, "C 2p": {"electrons_per_atom": 3.2, "centre_eV": -4.4, "lower_mark_eV": -5.9, "upper_mark_eV": -2.6}}, "states_at_the_fermi_level_per_eV_per_atom": 0.44, "mean_states_per_eV_per_atom_in_ranges_from_the_fermi_level": {"−1.5 to 0 eV": 0.4, "−0.3 to 0 eV": 0.41, "0 to 0.3 eV": 0.41, "0 to 1.5 eV": 0.55}, "shares_at_the_fermi_level_percent": {"Nb 4d": 86, "C 2p": 5, "Si 3p": 4, "the rest": 5}, "states_at_the_fermi_level_per_eV_per_atom_of_its_element": {"Nb 4d": 0.63, "Si 3p": 0.081, "C 2p": 0.11}}, "ground_state": {"method": "r²SCAN", "program": "our DFT code", "energy_above_hull_meV_per_atom": 0, "magnetic_order": "none"}, "notes_on_the_results": {"notes": ["Within 1.5 eV of the Fermi level the density of states, per eV and atom and averaged over about 0.1 eV, is highest (0.79) at the upper end of that range. Within 1.5 eV of the Fermi level it is lowest (0.30) at −0.85 eV."]}, "run_times": {"this_property": ["Our DFT code, r²SCAN single point with density of states (10 atoms, 605 k-points, 3,528-point k-mesh for the density of states): 29 s on 16 vCPUs (AMD EPYC)."]}}